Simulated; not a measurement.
{"formula": "Co2Rh4GaAl", "space_group": "P4/mmm", "property": "plasma frequency and Fermi velocity", "method": {"name": "r²SCAN", "program": "The DFT code and BoltzTraP2 26.3.1", "known_error": "In our tests on 28 metals, its plasma frequencies missed the measured ones by 13% in the median and were mostly too high, most of all in the magnets Fe and FeSn, at 1.7 and 2.6 times the measured."}, "notes": ["BoltzTraP2 interpolated the bands from 189 irreducible k-points. The sums over the Fermi surface are at 300 K, without spin–orbit coupling. The plasma frequency is Drude's, unscreened. All electrons are taken to have one mean free path λ, which isn't calculated. Correlations that make electrons heavier are left out.", "These are the figures of the magnetic order that is given, and can change much with that order.", "The remaining notes are on the crystal's structure and ground state.", "r²SCAN puts the magnetic metals Cr, Fe and Co too low in energy beside many of their compounds, so one that has been made can seem unstable, most of all where that element is among its competing phases.", "r²SCAN can give a metal moments that are too large, or that the real one lacks, and can choose the wrong order."], "structure": {"cell": {"a": 4.212, "c": 5.904}, "sites": [["Co", "1a", 0, 0, 0], ["Co", "1d", 0.5, 0.5, 0.5], ["Rh", "4i", 0, 0.5, 0.2475], ["Ga", "1b", 0, 0, 0.5], ["Al", "1c", 0.5, 0.5, 0]], "relaxed_in": "r²SCAN", "starting_structure": "a calculated one from the Open Quantum Materials Database"}, "values": {"plasma_frequency_eV": 4.16, "rms_fermi_velocity_1e5_m_per_s": 5.66, "resistivity_times_mean_free_path_1e-16_ohm_m2": 24.1, "lowest_plasma_frequency_eV": 4.04, "highest_plasma_frequency_eV": 4.22, "resistivity_times_mean_free_path_along_best_axis_1e-16_ohm_m2": 23.3, "resistivity_times_mean_free_path_along_worst_axis_1e-16_ohm_m2": 25.9, "spin_polarisation_of_current_percent": 91}, "ground_state": {"method": "r²SCAN", "program": "dft", "energy_above_hull_meV_per_atom": 20, "magnetic_order": "ferromagnetic"}, "notes_on_the_results": {"notes": ["The plasma frequency is 4.22 eV in the ab plane and 4.04 along c, with a root mean square of 4.16.", "The resistivity times λ is 23.3 × 10⁻¹⁶ Ω m² in the ab plane and 25.9 along c, with a harmonic mean of 24.1.", "The mean plasma frequency is 4.06 eV for the majority spin and 0.91 eV for the minority spin, which add in squares. In these sums the two spins have 0.08 and 0.19 states per eV and atom, with root-mean-square velocities of 10.3 and 1.46 × 10⁵ m/s. With one relaxation time, the current's spin polarisation is 91%, in favour of the majority spin."]}, "run_times": {"this_property": ["r²SCAN single point with band energies, 3 runs (8 atoms, 810 k-points, spin-polarised): from 12 s (bands at 84 k-points) to 24 s (bands at 320 k-points) on 16 vCPUs (AMD EPYC), summing to 57 s.", "BoltzTraP2, band interpolation and Boltzmann transport, 2 runs (8 atoms, 14 bands): 30 s (189 irreducible k-points) and 31 s (84 irreducible k-points) on 4 vCPUs (AMD EPYC).", "Together these used 19 vCPU-minutes."]}}